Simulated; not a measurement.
{"stack_from_the_bottom_up": "Ru(10-10) | about 7.5 F atoms per nm² | Ru(10-10)", "subject": "The electrical resistance and the adhesion of a join that holds foreign atoms, such as an etch, a precursor or the air leaves, as at the floor of a via in a chip's wiring.", "series": ["Conductors on both sides of about 7.5 F atoms per nm² (what changes is the conductor)", "About 7.5 foreign atoms per nm² between two crystals of Ru(10-10) (what changes is their element)"], "method": {"structure": "Plane-wave PAW r²SCAN in our DFT code, at 0 K, with a smooth cutoff centred on 570 eV and no spin–orbit coupling. The slab has 101 atoms and 58 Å², with vacuum beyond it and a dipole correction. Its crystals share one plane lattice, at which each bulk was relaxed along the normal. Each lead's outer planes keep that bulk's spacing, and the upper ones move as one block. The rest was relaxed with 16 k-points in the plane and 0.2 eV of Gaussian smearing, without spin.", "search": "The learned potentials PET-MAD-XS and PET-MAD proposed forms, in 1,800 relaxations and short anneals. Those varied each crystal's translation and twin, the foreign atoms' places, and the number of each lead's atoms at its face (by whole formula units), which come from or go to its bulk. The first, independent searches ended 0.00, 0.01, 0.01 and 0.01 J/m² over PET-MAD's lowest, and others went on from their forms, so a lower one may well exist. r²SCAN relaxed 13 forms, and the lowest that kept both leads' crystals whole is given. The faces, their orientation and the repeat were chosen, and the foreign atoms were kept at the join and from forming a gas's molecules, so their loss wasn't tried.", "resistance": "Landauer transmission at zero bias between two semi-infinite perfect crystals, from plane-wave PAW DFT in our DFT code, in r²SCAN, PBEsol and LAK (the meta-GGA of Lebeda, Aschebrock and Kümmel), all on one structure. The junction's potential comes from a slab of 191 atoms, with about 15 Å or more of each crystal, k-points that span 38 Å or more, a Gaussian smearing of 0.1 eV and no search for lower electronic states. Each crystal's potential comes from a bulk run of its own. The plane waves fade out smoothly around 570 eV in r²SCAN, 510 eV in PBEsol and 570 eV in LAK. The conductance per area, G, is averaged over the electrons' energies at 300 K, with the atoms at rest, and is summed over 86 inequivalent k-points in r²SCAN, on a fixed mesh of 14×12. With G₁ and G₂ the perfect crystals' ballistic conductances, the specific resistance is 1/G − (1/G₁ + 1/G₂)/2, a formula that takes the arriving electrons' directions to be randomised. 1 fΩ m² is 10⁻¹⁵ Ω m².", "adhesion": "The work of separation is the least that was found for a cut at the join, with the foreign atoms free to take any place on either face, so a fast crack may need more. The leads' atoms only relax after each such move, though that can rebuild a face. None comes from or goes to the bulk on parting, so the faces keep any vacancies of the join. The potentials relaxed 697 partings, and r²SCAN their best 6. Those came from two independent searches, whose works agreed within 0.01 J/m². They tried other places for the foreign atoms only in cuts that ran among them or within about a plane of the nearest, though then from any depth, and only relaxed the other cuts. Each half keeps the stack's plane lattice, and was shaken and relaxed by r²SCAN, with no other search for reconstructions. The energies are single points with 30 k-points and 0.15 eV of smearing, extrapolated to none, each with a search for lower electronic states, which tries other magnetic orders in r²SCAN only. PBEsol and RPBE use r²SCAN's structures, scaled evenly to their own mean volume of the two leads."}, "checks_and_errors": {"resistance": "This method missed its lab check. On sharp joins of 27 pairs of elemental metals, the main method differed from the resistances measured in cold, mostly sputtered multilayers by a factor of 1.8 on average, with 16 too high, and several off by over threefold. A magnet counted by a quarter of the sum of its two spins' resistances. Without the 4 pairs that mix most in those samples the mean factor was 1.6. Where two pairs' measurements differ by over 75%, it ordered them rightly 83% of the time. Through a layer of h-BN it was many orders of magnitude under the one measurement, whose transferred sheet may not have been in clean contact. We found no usable measurement for a conducting liner, a residue or a compound's join. As a second code, SIESTA with TBtrans repeated 88 of our smaller junctions in PBEsol, on the same structures and by the same formula. Of those, 53 had a liner or residue, and 81 were drawn at random. It gave no result on 2 more. It hadn't finished 2 more. Our DFT code's whole resistance differed from SIESTA's by a median 1.9%, and by at most 17%.", "adhesion": "Works of adhesion missed our lab check, on 12 similar pairs, nearly all with Cu. Clean cells at 0 K differed from the measurements, most of which were made hot, by 99% of their size on average (10 too high).", "our_tests_of_these_stacks": "In 12 stacks, longer leads with refined k-points moved the resistance by under 4%, but by 9% through graphene. In eight, denser k-points moved the work by under 1%. The structure is far less sure. Nearly tied forms have differed twofold in resistance. In ten such joins a repeat of 1.6 to 2 times the area, with nearly the same amount, changed the resistance by a median 11% and by up to 33%. It changed the work by a median 11% and by up to 43%, except that the weakest join's doubled. Those changes include any misses of the searches. In 12 drawn at random, a search of twice the effort from another seed ended over 0.01 J/m² lower twice and higher twice, by up to 0.09 J/m² (about 4% of a typical work). ", "limits": "A join with foreign atoms is in the lowest form that was found with the conductors' faces free to rearrange, and not as a process would leave it. Leads of one conductor are aligned or twinned, so their clean join has no ordinary grain boundary and little or no resistance, whereas two conductors' has its own. The repeat is too small for wide islands. Semilocal functionals can make an oxide or a halide conduct too well."}, "layers_in_r²SCAN": {"lower Ru": {"crystal": "hcp", "surface_cells": 5, "principal_strains_in_the_plane_percent": [0.0, 0.0], "strain_along_the_normal_percent": 0.0}, "F": {"atoms": {"F": 4}, "atoms_per_nm2": 6.9, "range_of_their_heights_A": 1.83}, "upper Ru": {"crystal": "hcp", "surface_cells": 5, "principal_strains_in_the_plane_percent": [0.0, 0.0], "strain_along_the_normal_percent": 0.0, "least_angle_between_its_closest_rows_and_those_of_the_crystal_below_deg": 0}, "the_conductor's_atoms_at_the_join_beyond_two_perfect_faces": -3}, "resistance": {"by_method": {"r²SCAN": {"specific_resistance_fOhm_m2": 0.715, "conductance_per_fOhm_m2": 0.7035, "perfect_crystal's_ballistic_conductance_per_fOhm_m2": 1.41, "percent_of_channels_reflected": 50.3, "change_in_the_resistance_on_every_other_k_point_percent": -0.2}, "PBEsol": {"specific_resistance_fOhm_m2": 0.709, "conductance_per_fOhm_m2": 0.705, "perfect_crystal's_ballistic_conductance_per_fOhm_m2": 1.41, "percent_of_channels_reflected": 50.0, "change_in_the_resistance_on_every_other_k_point_percent": -0.3}, "LAK": {"specific_resistance_fOhm_m2": 0.728, "conductance_per_fOhm_m2": 0.6975, "perfect_crystal's_ballistic_conductance_per_fOhm_m2": 1.42, "percent_of_channels_reflected": 50.8, "change_in_the_resistance_on_every_other_k_point_percent": -0.1}}, "range_across_methods_as_percent_of_their_mean": 2.7, "what_it_adds_to_a_via_of_10_by_10_nm_in_r²SCAN_ohm": 7.15}, "adhesion": {"the weakest cut": {"work_of_separation_J_m2": {"r²SCAN": 3.14, "PBEsol": 3.37, "RPBE": 2.19}, "F_atoms_on_each_half": {"lower": 4, "upper": 0}, "outer_layers_of_each_relaxed_half_ending_at_its_face": {"lower": "5 Ru / 5 Ru / 4 Ru / 3 Ru / 4 F", "upper": "5 Ru / 5 Ru / 5 Ru / 5 Ru"}, "work_functions_of_the_parted_faces_in_r²SCAN_eV": {"lower half": 5.85, "upper half": 4.77}}}, "other_low_forms": [{"r²SCAN_energy_over_the_given_form_J_m2": 0.075, "the_conductor's_atoms_at_the_join_beyond_two_perfect_faces": -4, "r²SCAN_specific_resistance_fOhm_m2": 0.857}, {"r²SCAN_energy_over_the_given_form_J_m2": 0.097, "r²SCAN_specific_resistance_fOhm_m2": 0.713}], "with_copper_for_comparison": {"Cu(111) | about 7.5 F atoms per nm² | Cu(111)": {"specific_resistance_fOhm_m2": {"r²SCAN": 1.11, "PBEsol": 1.05, "LAK": 1.14}, "work_of_separation_J_m2": {"r²SCAN": 1.47, "PBEsol": 1.47, "RPBE": 0.62}, "notes": ["On parting, 1 Cu of the leads moved by over 1 Å (up to 2.7), and the work includes whatever that rebuilding gains."]}}, "bonds_and_charges_in_r²SCAN": {"F": {"its_atoms": {"F": {"atoms": 4, "mean_bader_charge_e": -0.67, "mean_hirshfeld_moment_muB": 0.0}}, "their_neighbours": {"F-F": {"shortest_A": 2.17}, "F-Ru": {"shortest_A": 2.06, "within_2.42_A": {"for_each_atom": 2.8, "mean_A": 2.15}}}, "the_leads'_atoms_within_its_range_of_heights": {"Ru": {"atoms": 7, "mean_bader_charge_e": 0.15, "mean_hirshfeld_moment_muB": -0.01}}, "the_leads'_atoms_that_it_touches_beyond_that_range": {"Ru": {"atoms": 6, "mean_bader_charge_e": 0.16, "mean_hirshfeld_moment_muB": 0.0}}}, "the leads' deeper relaxed planes": {"lower Ru": {"Ru": {"atoms": 16, "mean_bader_charge_e": 0.02, "mean_hirshfeld_moment_muB": 0.01}}, "upper Ru": {"Ru": {"atoms": 20, "mean_bader_charge_e": 0.01, "mean_hirshfeld_moment_muB": 0.0}}}, "net_bader_charge_e_per_nm2": {"F": -4.7}}, "notes": ["From the bottom up, the repeat's layers of atoms around the F are 5 Ru / 5 Ru / 5 Ru / 5 Ru / 1 F / 7 Ru + 3 F (over 1.3 Å) / 5 Ru / 5 Ru / 5 Ru / 5 Ru, with 0.8, 1.5, 0.8, 1.1, 1.0, 1.9, 0.8, 1.5 and 0.8 Å between their mean heights. The plane there that the fewest bonds between the leads' atoms cross has 63% as many as in the lower crystal, counting a bond as fading from 2.72 to 3.04 Å.", "r²SCAN found moments of up to 0.6 μB in the stack, 0.9 μB in the lower half and 0.5 μB in the upper half, counting the slab's far faces.", "RPBE found moments of up to 0.4 μB in the lower half and 0.2 μB in the upper half, counting the slab's far faces."], "structure": {"about": "The relaxed slab. Its first 20 atoms and its next 20 are perfect crystal, which the lower and the upper lead continue.", "cell_A": [[6.8862, 0.0, 0.0], [3.1518, 8.3691, 0.0], [0.0, 0.0, 36.0]], "atoms_A": [["Ru", 7.657, 7.532, 9.623], ["Ru", 7.143, 2.511, 9.623], ["Ru", 2.895, 5.858, 9.623], ["Ru", 2.381, 0.837, 9.623], ["Ru", 5.019, 4.185, 9.623], ["Ru", 7.4, 5.021, 8.842], ["Ru", 0.0, 0.0, 8.842], ["Ru", 2.638, 3.348, 8.842], ["Ru", 5.276, 6.695, 8.842], ["Ru", 4.762, 1.674, 8.842], ["Ru", 8.719, 6.695, 7.281], ["Ru", 1.319, 1.674, 7.281], ["Ru", 3.957, 5.021, 7.281], ["Ru", 3.443, 0.0, 7.281], ["Ru", 6.081, 3.348, 7.281], ["Ru", 1.576, 4.185, 6.5], ["Ru", 4.214, 7.532, 6.5], ["Ru", 3.7, 2.511, 6.5], ["Ru", 6.338, 5.858, 6.5], ["Ru", 5.824, 0.837, 6.5], ["Ru", 4.224, 7.477, 25.325], ["Ru", 1.587, 4.129, 25.325], ["Ru", 5.835, 0.782, 25.325], ["Ru", 6.349, 5.803, 25.325], ["Ru", 3.711, 2.455, 25.325], ["Ru", 3.968, 4.966, 26.105], ["Ru", 1.33, 1.618, 26.105], ["Ru", 8.73, 6.64, 26.105], ["Ru", 6.092, 3.292, 26.105], ["Ru", 6.606, 8.314, 26.105], ["Ru", 5.287, 6.64, 27.667], ["Ru", 2.649, 3.292, 27.667], ["Ru", 3.162, 8.314, 27.667], ["Ru", 7.411, 4.966, 27.667], ["Ru", 4.773, 1.618, 27.667], ["Ru", 5.03, 4.129, 28.447], ["Ru", 2.392, 0.782, 28.447], ["Ru", 2.906, 5.803, 28.447], ["Ru", 7.154, 2.455, 28.447], ["Ru", 7.668, 7.477, 28.447], ["Ru", 4.285, 7.398, 16.02], ["Ru", 3.668, 2.501, 15.92], ["Ru", 6.3, 5.831, 15.934], ["Ru", 8.704, 6.642, 16.736], ["Ru", 6.052, 3.369, 16.616], ["Ru", 3.964, 4.962, 16.709], ["Ru", 1.633, 4.154, 15.912], ["Ru", 2.413, 0.86, 14.191], ["Ru", 4.998, 4.155, 14.362], ["Ru", 7.627, 7.538, 14.322], ["Ru", 7.13, 2.537, 14.281], ["Ru", 2.903, 5.865, 14.354], ["Ru", 5.284, 6.662, 13.559], ["Ru", 4.732, 1.69, 13.473], ["Ru", 7.395, 5.019, 13.571], ["Ru", 6.862, 0.009, 13.438], ["Ru", 2.631, 3.384, 13.547], ["Ru", 6.587, 8.35, 11.991], ["Ru", 6.099, 3.352, 11.998], ["Ru", 8.697, 6.685, 12.013], ["Ru", 1.347, 1.684, 11.966], ["Ru", 3.951, 5.02, 11.984], ["Ru", 6.33, 5.853, 11.192], ["Ru", 5.832, 0.829, 11.194], ["Ru", 1.579, 4.192, 11.191], ["Ru", 4.192, 7.528, 11.206], ["Ru", 3.728, 2.507, 11.184], ["Ru", 4.742, 1.666, 18.309], ["Ru", 5.282, 6.616, 18.274], ["Ru", 2.673, 3.307, 18.289], ["Ru", 3.174, 8.253, 18.361], ["Ru", 7.418, 4.965, 18.264], ["Ru", 7.672, 7.472, 19.092], ["Ru", 5.021, 4.145, 19.072], ["Ru", 2.429, 0.762, 19.123], ["Ru", 2.898, 5.797, 19.066], ["Ru", 7.161, 2.45, 19.161], ["Ru", 5.823, 0.779, 20.665], ["Ru", 6.354, 5.797, 20.641], ["Ru", 3.735, 2.459, 20.616], ["Ru", 4.21, 7.461, 20.623], ["Ru", 1.584, 4.142, 20.635], ["Ru", 8.715, 6.647, 21.405], ["Ru", 6.106, 3.289, 21.402], ["Ru", 6.583, 8.323, 21.404], ["Ru", 3.973, 4.961, 21.416], ["Ru", 1.343, 1.62, 21.391], ["Ru", 3.166, 8.31, 22.973], ["Ru", 7.41, 4.965, 22.976], ["Ru", 4.77, 1.624, 22.977], ["Ru", 5.287, 6.638, 22.983], ["Ru", 2.648, 3.293, 22.982], ["Ru", 2.904, 5.804, 23.76], ["Ru", 7.154, 2.453, 23.764], ["Ru", 7.671, 7.476, 23.764], ["Ru", 5.024, 4.133, 23.773], ["Ru", 2.392, 0.779, 23.77], ["F", 7.285, 1.747, 17.213], ["F", 2.376, 0.76, 16.361], ["F", 4.725, 0.178, 16.25], ["F", 6.834, 0.663, 15.387]]}, "run_times": ["r²SCAN relaxation of a bulk crystal, in our DFT code (2 atoms): 11 s on 16 vCPUs (Intel Xeon 6975P-C).", "r²SCAN relaxation of the bulk crystals on their common plane lattice, in our DFT code (2 atoms): 16 s on 16 vCPUs (Intel Xeon 6975P-C).", "search for the stack's forms with the learned potentials PET-MAD-XS and PET-MAD, 7 runs (101 atoms): 1,203 to 2,766 s each on 16 vCPUs (AMD EPYC).", "r²SCAN relaxation of the stack, in our DFT code, 13 runs (99 to 102 atoms): 432 to 2,627 s each on 16 vCPUs (AMD EPYC, Intel Xeon).", "r²SCAN single point of a strained bulk crystal, in our DFT code (2 atoms): 44 s on 16 vCPUs (Intel Xeon).", "r²SCAN single point, in our DFT code, in which at least one calculation stopped for want of memory, 3 runs: 574 to 1,262 s each on 16 vCPUs (Intel Xeon).", "r²SCAN single point, in our DFT code, 3 runs (100 to 101 atoms): 5,231 to 7,917 s each on 32 vCPUs (AMD EPYC 9755, Intel Xeon).", "search for the weakest cut with the learned potentials PET-MAD-XS and PET-MAD, 2 runs (101 atoms): 149 to 222 s each on 16 vCPUs (AMD EPYC, Intel Xeon).", "r²SCAN relaxation of one of the parted halves, in our DFT code, 14 runs (49 to 52 atoms): 111 to 441 s each on 16 vCPUs (AMD EPYC, AMD EPYC 9R45, Intel Xeon).", "r²SCAN single point, in our DFT code, 4 runs (50 to 51 atoms): 2,120 to 6,765 s each on 16 vCPUs (AMD EPYC, AMD EPYC 9R45, Intel Xeon).", "PBEsol relaxation of a bulk crystal, in our DFT code (2 atoms): 11 s on 16 vCPUs (Intel Xeon).", "PBEsol single point, in our DFT code, 2 runs (50 to 51 atoms): 445 to 676 s each on 16 vCPUs (AMD EPYC, Intel Xeon).", "RPBE relaxation of a bulk crystal, in our DFT code (2 atoms): 15 s on 16 vCPUs (Intel Xeon).", "RPBE single point, in our DFT code, 2 runs (50 to 51 atoms): 486 to 1,924 s each on 16 vCPUs (AMD EPYC, Intel Xeon).", "PBEsol single point, in our DFT code (101 atoms): 32 s on one H100.", "RPBE single point, in our DFT code (101 atoms): 83 s on one H100.", "r²SCAN transmission in our DFT code, 3 runs (190 to 191 atoms): 106 to 114 s each on one H100.", "PBEsol transmission in our DFT code (191 atoms): 93 s on one H100.", "LAK transmission in our DFT code (191 atoms): 114 s on one H100."]}